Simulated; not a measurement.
{"material": "amorphous SiO₂/largely crystalline HfO₂ with an oxide layer of 50% Ge and 50% Li, at 3.6×10¹⁴ cations/cm²", "family": "thinner and thicker dipole layers between amorphous silica and largely crystalline hafnia", "design": {"dopant": "Li", "codopant": "Ge", "share": 50, "cations": 4}, "added_cations_1e14_per_cm2": {"Ge": 1.81, "Li": 1.81}, "method": "Learned potentials made this structure. NEP89 quenched the two films, and PET-MAD relaxed them, and then, with every mass set to 25 u, melted the middle of the stack at 5000 K, held it at 3200 K for 4.5 ps, cooled it to 1400 K in 9 ps and then to 100 K, and relaxed it. r²SCAN at 500 eV (PAW, Γ point, dipole correction) then relaxed it for up to 12 steps, towards 0.12 eV/Å. Atoms tagged 0 stayed where the potentials put them, and those tagged 2 moved as one body. The undoped stacks' and crystalline oxides' values were calculated beforehand in the DFT code, with the same PAW files. A threshold shift is the vacuum step of a blank, which is the same stack with a layer of HfO₂, less this stack's. The blank's layer has as many cations as this one. What HSE06 adds to the blank is taken from a blank with eight. No cell was tested for whether bonds still join the silica to the hafnia.", "check_against_measurements": "At this dose the method failed its check. With La, Al and Y, mean shifts from the blank were 0.165 V off, where predicting no shift gives 0.166, though the three came out in the measured order. From the stack with no layer, which wasn't the check's zero, they were 0.05 V off. The measured values were interpolated or scaled from other doses, and the other elements and quantities are unchecked at this one. No measured shift was compared for Ge. No measured shift was compared for Li.", "limits": "There is no silicon channel, gate metal or fixed charge, and the layer was put at the interface by hand. The potentials have no explicit long-range electrostatics. PET-MAD's energies favour large dipoles more than r²SCAN's do, so it probably exaggerates differences between layers. The slab's free faces can set its gap. The melt's height is fixed by an assumed volume for each oxide, which the added thickness mostly repeats.", "note": "This is one small glass. Its step scatters from glass to glass by 0.6 to 1.2 V, depending on the layer, so only the mean of many is a prediction. A state's shares are as the DFT code divides it among the atoms, and another division would give other shares.", "zero_of_the_shifts": "The blank only adds HfO₂ to HfO₂, which should shift nothing, yet its vacuum step lies 0.21 ± 0.05 V from that of the stack with no layer, for an unknown cause. So the zero of these shifts is unsure by about that much, and those from the blank were mostly more negative than the measured ones.", "threshold_shift_of_all_cells_V": {"mean": -0.476, "standard_error": 0.076, "cells": 126, "mean_from_the_stack_with_no_layer": -0.257}, "r2SCAN": {"vacuum_step_hafnia_less_silica_eV": -1.087, "slab_gap_eV": 4.379, "highest_filled_state_shares": {"O": 0.96, "Si": 0.0, "Hf": 0.04, "Ge": 0.0, "Li": 0.0}, "lowest_empty_state_shares": {"O": 0.48, "Si": 0.02, "Hf": 0.47, "Ge": 0.02, "Li": 0.01}, "threshold_shift_V": -1.389, "largest_force_left_eV_per_angstrom": 0.103, "dopants": {"Ge": {"effective_coordination_number": 4.0, "oxygen_bond_angstrom": 1.743, "share_of_its_oxygens_on_Si": 0.62, "share_of_its_oxygens_on_Hf": 0.38}, "Li": {"effective_coordination_number": 2.91, "oxygen_bond_angstrom": 1.916, "share_of_its_oxygens_on_Si": 0.5, "share_of_its_oxygens_on_Hf": 1.0}}, "Si_O_Si_bridges": 43, "oxygens_on_one_Si": 10, "O_O_bonds": 0}, "structure_from_the_learned_potentials": {"cell_angstrom": [10.5, 10.5, 28.0], "elements": "O O O O O O Si Si Si O O O Si O Si Si Si Si O O O O O Si O O O Si O O Si O O O Si O O O Si O O Si O O O O O Si Si O Si O O O O O Si O O Si O Si O Si Si Si O O Si O O O O Hf Hf O Hf Hf O O Hf O O O Hf O O O O O O O Hf O Hf O O O O O Hf Hf O O O Hf Hf Hf O Hf O Hf O O O Hf O Hf O O O O O Hf O O O O O Hf O O Hf O Hf O O O Hf O O Hf Hf O O O O Ge O O Ge Li Li", "tags": "110011000000110100011000011101011011011011000001000010111000010101010111122221121222212121222121212221222112111121121212212111122212111111112212111111111", "positions_angstrom": [[0.214, 5.188, 10.73], [2.921, 4.975, 10.392], [2.245, 6.961, 6.156], [9.739, 0.756, 5.369], [3.297, 7.546, 13.837], [7.674, 10.249, 9.901], [4.377, 3.445, 6.937], [8.325, 4.834, 6.717], [2.793, 5.748, 7.084], [3.972, 4.904, 6.305], [1.731, 2.239, 9.007], [9.006, 8.667, 5.697], [5.648, 10.182, 12.351], [5.64, 8.801, 13.18], [6.05, 4.673, 8.945], [8.314, 0.381, 11.286], [5.438, 9.182, 6.773], [8.047, 7.608, 6.494], [8.058, 1.578, 7.14], [3.763, 2.261, 10.805], [3.507, 7.365, 11.109], [2.16, 9.079, 7.906], [0.265, 2.458, 6.946], [9.608, 6.411, 8.728], [4.755, 3.789, 8.497], [7.008, 3.83, 9.912], [1.813, 5.947, 12.525], [0.746, 9.918, 11.468], [3.973, 8.956, 6.098], [4.9, 5.364, 14.637], [6.451, 1.424, 7.018], [8.421, 4.42, 12.026], [2.505, 5.096, 15.341], [10.213, 9.863, 7.576], [9.306, 5.637, 11.434], [1.494, 3.23, 11.589], [1.187, 9.284, 5.499], [5.408, 5.917, 9.815], [3.783, 4.172, 14.858], [9.506, 5.06, 7.83], [8.724, 6.29, 10.104], [1.647, 4.821, 11.366], [5.422, 9.258, 8.416], [1.712, 4.614, 7.556], [3.032, 2.526, 6.823], [6.487, 8.022, 6.367], [5.645, 2.652, 6.305], [3.807, 6.253, 9.918], [9.346, 2.083, 6.28], [3.34, 6.514, 8.397], [2.411, 8.58, 6.37], [6.914, 4.845, 7.564], [9.731, 10.344, 11.878], [8.411, 7.38, 8.103], [0.508, 9.358, 10.011], [1.703, 0.707, 11.297], [2.148, 2.102, 10.599], [0.404, 7.352, 8.5], [8.251, 6.157, 5.78], [1.647, 2.975, 7.578], [6.047, 0.08, 6.214], [2.489, 7.445, 12.446], [5.942, 1.275, 8.55], [7.476, 3.292, 11.341], [10.173, 9.781, 5.955], [6.092, 10.366, 9.405], [8.738, 3.546, 5.796], [5.233, 10.201, 10.774], [0.667, 8.96, 8.52], [8.407, 1.992, 11.114], [1.471, 8.724, 12.319], [7.21, 0.124, 12.42], [10.234, 6.278, 15.112], [2.193, 4.436, 21.099], [9.19, 4.43, 21.105], [0.442, 0.294, 20.807], [0.447, 7.019, 22.2], [7.143, 8.386, 18.533], [4.42, 0.169, 16.559], [7.445, 5.545, 20.82], [9.118, 0.058, 17.317], [7.445, 0.296, 20.814], [5.696, 5.876, 22.631], [0.426, 3.016, 20.616], [3.943, 1.766, 22.2], [9.07, 4.083, 18.946], [2.192, 0.626, 22.617], [4.425, 5.548, 17.168], [5.69, 3.064, 22.584], [2.287, 9.613, 18.938], [2.202, 8.319, 22.563], [3.961, 8.268, 20.611], [0.438, 1.768, 22.199], [10.366, 6.639, 18.0], [3.952, 7.022, 22.199], [0.404, 3.75, 16.824], [9.197, 8.317, 22.577], [6.161, 3.055, 12.27], [2.198, 5.88, 22.623], [2.185, 3.066, 22.566], [5.697, 9.681, 21.095], [3.876, 0.324, 18.406], [9.193, 0.621, 22.625], [3.946, 0.296, 20.805], [5.702, 8.318, 22.575], [7.391, 3.08, 18.504], [6.772, 9.038, 14.935], [5.696, 4.43, 21.107], [6.664, 0.478, 14.961], [4.002, 3.723, 18.234], [2.096, 7.356, 16.951], [3.623, 6.921, 15.757], [5.688, 0.621, 22.622], [7.239, 6.549, 17.855], [5.425, 7.755, 15.928], [7.441, 1.768, 22.207], [5.22, 1.967, 18.295], [9.192, 9.68, 21.098], [2.206, 4.41, 18.921], [9.2, 5.874, 22.629], [3.951, 3.017, 20.618], [9.082, 9.271, 18.907], [3.949, 5.543, 20.815], [0.773, 8.407, 18.254], [4.668, 0.796, 13.046], [5.797, 4.291, 19.043], [7.515, 1.406, 17.358], [9.184, 3.064, 22.582], [7.439, 3.014, 20.622], [2.195, 9.685, 21.091], [7.59, 9.236, 16.827], [0.443, 5.542, 20.814], [5.752, 1.621, 16.251], [2.576, 1.936, 18.256], [0.754, 2.844, 18.51], [9.918, 1.419, 18.424], [6.809, 3.756, 16.609], [7.411, 6.396, 14.716], [0.806, 5.629, 16.552], [5.593, 9.569, 18.959], [0.441, 8.267, 20.614], [7.449, 7.021, 22.206], [6.332, 5.667, 16.294], [7.451, 8.266, 20.616], [4.19, 3.11, 16.039], [8.639, 8.716, 14.345], [0.22, 9.561, 16.794], [4.542, 2.392, 12.355], [3.606, 3.376, 13.458], [9.438, 6.76, 12.555], [8.975, 7.024, 14.214], [8.845, 5.826, 18.468], [5.186, 6.935, 13.27]]}, "structure_after_r2SCAN": {"cell_angstrom": [10.5, 10.5, 28.0], "elements": "O O O O O O Si Si Si O O O Si O Si Si Si Si O O O O O Si O O O Si O O Si O O O Si O O O Si O O Si O O O O O Si Si O Si O O O O O Si O O Si O Si O Si Si Si O O Si O O O O Hf Hf O Hf Hf O O Hf O O O Hf O O O O O O O Hf O Hf O O O O O Hf Hf O O O Hf Hf Hf O Hf O Hf O O O Hf O Hf O O O O O Hf O O O O O Hf O O Hf O Hf O O O Hf O O Hf Hf O O O O Ge O O Ge Li Li", "tags": "110011000000110100011000011101011011011011000001000010111000010101010111122221121222212121222121212221222112111121121212212111122212111111112212111111111", "positions_angstrom": [[0.286, 5.173, 10.777], [2.977, 4.986, 10.406], [2.245, 6.961, 6.156], [9.739, 0.756, 5.369], [3.45, 7.591, 13.815], [7.712, 10.269, 9.868], [4.377, 3.445, 6.937], [8.325, 4.834, 6.717], [2.793, 5.748, 7.084], [3.972, 4.904, 6.305], [1.731, 2.239, 9.007], [9.006, 8.667, 5.697], [5.75, 10.222, 12.373], [5.819, 8.865, 13.236], [6.05, 4.673, 8.945], [8.387, 0.426, 11.233], [5.438, 9.182, 6.773], [8.047, 7.608, 6.494], [8.058, 1.578, 7.14], [3.824, 2.273, 10.815], [3.544, 7.4, 11.082], [2.16, 9.079, 7.906], [0.265, 2.458, 6.946], [9.608, 6.411, 8.728], [4.755, 3.789, 8.497], [7.033, 3.855, 9.901], [1.914, 5.97, 12.553], [0.813, 9.928, 11.464], [3.973, 8.956, 6.098], [5.139, 5.469, 14.658], [6.451, 1.424, 7.018], [8.462, 4.445, 12.025], [2.752, 5.184, 15.39], [10.213, 9.863, 7.576], [9.383, 5.646, 11.46], [1.588, 3.234, 11.622], [1.187, 9.284, 5.499], [5.429, 5.933, 9.792], [4.025, 4.271, 14.881], [9.506, 5.06, 7.83], [8.796, 6.308, 10.134], [1.726, 4.83, 11.408], [5.422, 9.258, 8.416], [1.712, 4.614, 7.556], [3.032, 2.526, 6.823], [6.487, 8.022, 6.367], [5.645, 2.652, 6.305], [3.834, 6.273, 9.913], [9.346, 2.083, 6.28], [3.34, 6.514, 8.397], [2.411, 8.58, 6.37], [6.914, 4.845, 7.564], [9.796, 10.381, 11.834], [8.411, 7.38, 8.103], [0.573, 9.35, 10.014], [1.775, 0.708, 11.279], [2.206, 2.113, 10.598], [0.404, 7.352, 8.5], [8.251, 6.157, 5.78], [1.647, 2.975, 7.578], [6.047, 0.08, 6.214], [2.583, 7.472, 12.457], [5.942, 1.275, 8.55], [7.545, 3.31, 11.314], [10.173, 9.781, 5.955], [6.116, 10.364, 9.407], [8.738, 3.546, 5.796], [5.295, 10.19, 10.799], [0.667, 8.96, 8.52], [8.494, 2.034, 11.034], [1.54, 8.74, 12.331], [7.292, 0.213, 12.382], [10.435, 6.378, 15.145], [2.528, 4.557, 21.134], [9.525, 4.55, 21.141], [0.776, 0.415, 20.843], [0.781, 7.14, 22.236], [7.475, 8.536, 18.562], [4.724, 0.297, 16.618], [7.779, 5.666, 20.856], [9.444, 0.179, 17.321], [7.779, 0.417, 20.85], [6.03, 5.996, 22.667], [0.76, 3.137, 20.652], [4.277, 1.887, 22.236], [9.386, 4.203, 18.986], [2.526, 0.747, 22.653], [4.681, 5.662, 17.197], [6.024, 3.185, 22.62], [2.614, 9.732, 18.97], [2.536, 8.44, 22.599], [4.295, 8.389, 20.647], [0.772, 1.888, 22.235], [10.628, 6.773, 18.036], [4.286, 7.142, 22.235], [0.678, 3.879, 16.872], [9.531, 8.437, 22.613], [6.248, 3.037, 12.251], [2.532, 6.0, 22.659], [2.519, 3.187, 22.602], [6.031, 9.802, 21.131], [4.202, 0.453, 18.459], [9.527, 0.742, 22.66], [4.28, 0.417, 20.841], [6.036, 8.438, 22.61], [7.708, 3.194, 18.53], [7.019, 9.122, 14.966], [6.03, 4.551, 21.143], [6.889, 0.561, 14.96], [4.312, 3.84, 18.277], [2.351, 7.465, 16.968], [3.853, 7.028, 15.759], [6.022, 0.742, 22.658], [7.517, 6.7, 17.882], [5.63, 7.876, 15.96], [7.775, 1.888, 22.243], [5.556, 2.087, 18.33], [9.526, 9.801, 21.134], [2.521, 4.537, 18.959], [9.534, 5.995, 22.664], [4.285, 3.138, 20.654], [9.394, 9.424, 18.928], [4.283, 5.664, 20.851], [1.092, 8.526, 18.283], [4.751, 0.825, 13.061], [6.118, 4.415, 19.07], [7.843, 1.537, 17.349], [9.518, 3.185, 22.618], [7.773, 3.135, 20.658], [2.529, 9.806, 21.127], [7.892, 9.364, 16.834], [0.777, 5.663, 20.85], [6.062, 1.738, 16.279], [2.901, 2.073, 18.3], [1.063, 2.971, 18.549], [10.252, 1.529, 18.443], [7.1, 3.897, 16.648], [7.603, 6.603, 14.777], [1.043, 5.753, 16.582], [5.935, 9.716, 18.997], [0.775, 8.388, 20.65], [7.783, 7.142, 22.242], [6.573, 5.794, 16.363], [7.785, 8.386, 20.652], [4.488, 3.218, 16.048], [8.891, 8.844, 14.318], [0.543, 9.672, 16.82], [4.615, 2.419, 12.365], [3.777, 3.478, 13.482], [9.556, 6.765, 12.578], [9.189, 7.138, 14.237], [9.106, 5.952, 18.524], [5.383, 7.011, 13.295]]}, "run_times": ["melt and quench of 2 cells with the learned potential PET-MAD, 64 runs (153 atoms): 1,897 to 5,195 s each on 4 vCPUs (AMD EPYC, Intel Xeon).", "r²SCAN relaxation, 127 runs (153 atoms): 91 to 842 s each on 16 vCPUs (AMD EPYC, Intel Xeon).", "HSE06 single point, 4 runs (153 atoms): 380 to 517 s each on 16 vCPUs (AMD EPYC)."]}